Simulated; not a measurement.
{"formula": "Y2Ni5Pt5", "space_group": "Pmmm", "property": "Bader charges", "method": {"name": "r²SCAN, with Bader's analysis of the density", "program": "our DFT code", "known_error": "In our tests on over 100 crystals, our DFT code's and VASP's mean charges of an element differed by 0.01 e in the median, and by about 0.3 e at most, in perchlorates, where our DFT code's match a calculation with all the electrons."}, "notes": ["Sites are numbered by element in the order of the structure's list, and are given only where an element's atoms differ by 0.05 e or more.", "A Bader charge is not an oxidation state: in a salt it's usually smaller, and in an alloy it also counts how the atoms share the space.", "Our own script averages the atoms' charges, and gives any maximum of the density on a bond between two like atoms of a non-metal or metalloid to those atoms.", "Electrons between the atoms, as in an electride, count as an atom's unless the density has a maximum there.", "The values leave out spin–orbit coupling.", "The remaining notes are on the crystal's structure and ground state.", "r²SCAN can give a metal moments that are too large, or that the real one lacks, and can choose the wrong order."], "values": {"mean_charges_e": {"Y": 1.87, "Ni": 0.05, "Pt": -0.8}, "charges_of_unlike_sites_e": {"Y1": 1.9, "Y2": 1.85, "Ni1": 0.0, "Ni2": 0.07, "Pt1": -0.7, "Pt2": -0.9, "Pt3": -0.76}, "mean_basin_volumes_Å3": {"Y": 14.3, "Ni": 12.9, "Pt": 19.2}}, "structure": {"cell": {"a": 4.233, "b": 4.99, "c": 8.954}, "sites": [["Y", "1a", 0, 0, 0], ["Y", "1g", 0, 0.5, 0.5], ["Ni", "1d", 0.5, 0, 0.5], ["Ni", "4v", 0.5, 0.2495, 0.2589], ["Pt", "1f", 0.5, 0.5, 0], ["Pt", "2q", 0, 0, 0.3347], ["Pt", "2r", 0, 0.5, 0.18]], "relaxed_in": "r²SCAN", "starting_structure": "a calculated one from the Alexandria database"}, "ground_state": {"method": "r²SCAN", "program": "our DFT code", "energy_above_hull_meV_per_atom": 53, "magnetic_order": "ferromagnetic"}, "run_times": {"this_property": ["Our DFT code, r²SCAN single point with Bader charges (12 atoms, 448 k-points, spin-polarised): 86 s on 16 vCPUs (Intel Xeon)."]}}